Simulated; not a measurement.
{"formula": "MoPt12Cu3", "space_group": "P4/mmm", "property": "electric field gradients and quadrupole couplings", "method": {"name": "r²SCAN", "program": "dft", "known_error": "These runs use the DFT code's usual PAW data, as the ground state did."}, "notes": ["The gradients are for atoms at rest. Vzz is the tensor's principal value of largest size. A coupling is the size of eQVzz/h, for the isotope's tabulated quadrupole moment Q (Stone, IAEA, INDC(NDS)-0833, 2021). A site's number counts its element's sites in the structure's order.", "Spin–orbit coupling is left out, which can move the gradients at and beside Pt. In our tests it moved some heavy elements' by next to nothing, and Bi's in Bi₂Se₃ by over half.", "At Mo, Cu1 and Cu2, a coarser mesh of k-points may change the gradient by up to a quarter, or by 0.04 × 10²¹ V/m² where it is small.", "The gradients are those of the magnetic state, whose order, uneven filling of the orbitals or slight distortion can give a site a gradient or an asymmetry that the structure's symmetry forbids. Where it makes a site's atoms differ, the largest is given. An NQR line leaves out the hyperfine field of that order, which would split it."], "caution": "Some of these results are doubtful; see the notes after them.", "structure": {"cell": {"a": 3.892, "c": 15.441}, "sites": [["Mo", "1a", 0, 0, 0], ["Pt", "1c", 0.5, 0.5, 0], ["Pt", "1d", 0.5, 0.5, 0.5], ["Pt", "2h", 0.5, 0.5, 0.2517], ["Pt", "4i", 0, 0.5, 0.1256], ["Pt", "4i", 0, 0.5, 0.3759], ["Cu", "1b", 0, 0, 0.5], ["Cu", "2g", 0, 0, 0.2538]], "relaxed_in": "r²SCAN", "starting_structure": "a calculated one from the Alexandria database"}, "values": {"sites": {"Mo": {"Vzz_1e21_V_per_m2": 1.45, "asymmetry": 0.0, "isotope": "95Mo", "quadrupole_coupling_size_MHz": 0.773, "highest_NQR_line_MHz": 0.232}, "Pt1": {"Vzz_1e21_V_per_m2": -5.4, "asymmetry": 0.0, "Vzz_axis": "along c"}, "Pt2": {"Vzz_1e21_V_per_m2": -2.68, "asymmetry": 0.0, "Vzz_axis": "along c"}, "Pt3": {"Vzz_1e21_V_per_m2": -1.39, "asymmetry": 0.0, "Vzz_axis": "along c"}, "Pt4": {"Vzz_1e21_V_per_m2": -5.92, "asymmetry": 0.18, "Vzz_axis": "at right angles to c"}, "Pt5": {"Vzz_1e21_V_per_m2": -3.73, "asymmetry": 0.52, "Vzz_axis": "at right angles to c"}, "Cu1": {"Vzz_1e21_V_per_m2": -0.22, "asymmetry": 0.0, "isotope": "63Cu", "quadrupole_coupling_size_MHz": 1.19, "highest_NQR_line_MHz": 0.596}, "Cu2": {"Vzz_1e21_V_per_m2": 0.97, "asymmetry": 0.0, "isotope": "63Cu", "quadrupole_coupling_size_MHz": 5.18, "highest_NQR_line_MHz": 2.59}}}, "ground_state": {"method": "r²SCAN", "program": "dft", "energy_above_hull_meV_per_atom": 22, "magnetic_order": "ferromagnetic", "kind_of_order_is_decided_in_this_method": false}, "notes_on_the_results": {"notes": ["At Pt2, a coarser mesh of k-points changes the gradient by 14%.", "At Pt3, a coarser mesh of k-points changes the gradient by 6%.", "At Pt5, a coarser mesh of k-points changes the gradient by 7%.", "By Löwdin's projections in the DFT code, Pt1's d orbitals hold 8.88 electrons, and dxy + dx²−y² − (dxz + dyz)/2 − dz² is −0.07, with z along the axis of Vzz; Pt4's d orbitals hold 8.93 electrons, and dxy + dx²−y² − (dxz + dyz)/2 − dz² is +0.01, with z along the axis of Vzz; Pt5's d orbitals hold 9.00 electrons, and dxy + dx²−y² − (dxz + dyz)/2 − dz² is +0.10, with z along the axis of Vzz. These counts move charge from anions to cations, so they compare only between sites with like neighbours, and to about 0.03 electron. A positive imbalance makes Vzz more positive, but uneven p orbitals, which aren't counted, often outweigh it.", "The gradient at Pt1, Pt2, Pt3, Pt4 and Pt5 is what is left of large parts that cancel.", "We haven't compared a gradient at Pt1, Pt2, Pt3, Pt4 and Pt5 with measurement, so the known error doesn't cover it.", "The remaining notes are on the crystal's structure and ground state.", "The magnetic order is undecided, since the lowest states are too close to rank with confidence. DFT often gives a metal weak moments that the real one lacks, so this one's may not be real."]}, "run_times": {"this_property": ["r²SCAN single point with electric field gradients (16 atoms, 768 k-points, spin-polarised): 2.3 min on 16 vCPUs (Intel Xeon).", "r²SCAN single point with electric field gradients on a coarser k-mesh as a check (16 atoms, 392 k-points, spin-polarised): 4.7 min on 4 vCPUs (Intel Xeon).", "r²SCAN single point (16 atoms, 1,152 k-points, spin-polarised): 2.7 min on 16 vCPUs (Intel Xeon).", "Together these used 99 vCPU-minutes."]}}